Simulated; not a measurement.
{"formula": "TiNi4Zn", "space_group": "F-43m", "property": "plasma frequency and Fermi velocity", "method": {"name": "r²SCAN", "program": "The DFT code and BoltzTraP2 26.3.1", "known_error": "In our tests on 28 metals, its plasma frequencies missed the measured ones by 13% in the median and were mostly too high, most of all in the magnets Fe and FeSn, at 1.7 and 2.6 times the measured."}, "notes": ["BoltzTraP2 interpolated the bands from 624 irreducible k-points. The sums over the Fermi surface are at 300 K, without spin–orbit coupling. The plasma frequency is Drude's, unscreened. All electrons are taken to have one mean free path λ, which isn't calculated. Correlations that make electrons heavier are left out."], "values": {"plasma_frequency_eV": 2.98, "rms_fermi_velocity_1e5_m_per_s": 2.47, "resistivity_times_mean_free_path_1e-16_ohm_m2": 14.5}, "structure": {"cell": {"a": 6.576}, "sites": [["Ti", "4a", 0, 0, 0], ["Ni", "16e", 0.6246, 0.6246, 0.6246], ["Zn", "4c", 0.25, 0.25, 0.25]], "relaxed_in": "r²SCAN", "starting_structure": "a calculated one from the Alexandria database"}, "ground_state": {"method": "r²SCAN", "program": "dft", "energy_above_hull_meV_per_atom": 101, "magnetic_order": "none"}, "notes_on_the_results": {"notes": ["On their own k-mesh, these sums have 0.66 states per eV and atom at the Fermi level."]}, "run_times": {"this_property": ["r²SCAN single point with band energies, 6 runs (6 atoms, 9×9×9 k-mesh): from 7 s (bands at 104 k-points) to 31 s (bands at 320 k-points) on 4 vCPUs, summing to 2.0 min.", "r²SCAN single point with band energies (6 atoms, 9×9×9 k-mesh, bands at 624 k-points): 18 s on 16 vCPUs (Intel Xeon).", "BoltzTraP2, band interpolation and Boltzmann transport, 4 runs (6 atoms, 5 bands): from 6 s (45 irreducible k-points) to 10 s (624 irreducible k-points) on 4 vCPUs (AMD EPYC), summing to 28 s.", "Together these used 15 vCPU-minutes."]}}